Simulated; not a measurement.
{"formula": "Li2HPO3·H2O", "space_group": "P2_1/c", "property": "point defect", "of": {"defect": "Ca on Li's site", "site": ["Li", "4e", 0.1887, 0.6796, 0.6114]}, "method": {"name": "HSE06 supercell at one k-point, with the atoms held where r²SCAN+rVV10 left them after a search in PBEsol, and corrected for its size", "program": "VASP 6.6.1, with our DFT code for the band gap and the permittivities, and pydefect 0.10.1 for the correction"}, "notes": ["Charges from +1 to −1 were calculated, in a supercell of 160 atoms whose images lie 10.0 Å apart. There, at one mean-value k-point, away from Γ, VASP relaxed 14 defect structures with PBEsol, and then, with r²SCAN+rVV10, the best at each charge that the defect held. A relaxation stops, often at its first step in the second functional, once it is predicted to gain under 4 meV more in the first or 8 meV in the second, and that gain is counted. One that runs out of steps may have up to 50 meV left. The size correction (after Kumagai and Oba) uses a static permittivity of 4.0 to 5.9 by axis. Of three sites it is on the one that is lowest at a charge of +1, by 0.06 and 0.14 eV in PBEsol. Its other charges were started only there, and on another site its levels may differ. Of the four sites that Li has, only three were calculated.", "This Ca has its usual valence at a charge of +1, so at −1 the last electrons may be trapped on the host's atoms beside it. Only the nearest neighbours are listed, so longer bonds may be left out.", "The remaining notes are on the crystal's structure and ground state.", "The gap in r²SCAN+rVV10 is typically 20 to 30% too narrow, by our tests."], "caution": "Some of these results are doubtful; see the notes after them.", "values": {"host_band_gap_eV": 7.91, "stable_charges": [1, -1], "transition_levels": [{"charges": "+1/-1", "above_valence_band_eV": 5.7, "below_conduction_band_eV": 2.22}]}, "structure": {"cell": {"a": 4.985, "b": 8.975, "c": 16.646, "beta": 93.41}, "sites": [["Li", "4e", 0.1771, 0.1478, 0.0468], ["Li", "4e", 0.1887, 0.6796, 0.6114], ["Li", "4e", 0.3047, 0.6686, 0.9461], ["Li", "4e", 0.3069, 0.1569, 0.4399], ["H", "4e", 0.0755, 0.7358, 0.2511], ["H", "4e", 0.2271, 0.0111, 0.8078], ["H", "4e", 0.2271, 0.0632, 0.288], ["H", "4e", 0.3062, 0.0225, 0.6818], ["H", "4e", 0.2884, 0.0802, 0.1984], ["H", "4e", 0.3886, 0.7341, 0.2426], ["P", "4e", 0.2002, 0.0113, 0.602], ["P", "4e", 0.3023, 0.0019, 0.8905], ["O", "4e", 0.1054, 0.5066, 0.8952], ["O", "4e", 0.18, 0.6394, 0.4222], ["O", "4e", 0.185, 0.1425, 0.9276], ["O", "4e", 0.2238, 0.7112, 0.7281], ["O", "4e", 0.2623, 0.1378, 0.2473], ["O", "4e", 0.3021, 0.1481, 0.5581], ["O", "4e", 0.3106, 0.6331, 0.0671], ["O", "4e", 0.3907, 0.0002, 0.1028]], "relaxed_in": "r²SCAN+rVV10", "starting_structure": "a calculated one from the Materials Project"}, "ground_state": {"method": "r²SCAN+rVV10", "program": "our DFT code", "energy_above_hull_meV_per_atom": 18, "magnetic_order": "none"}, "notes_on_the_results": {"notes": ["VASP then ran HSE06 on three of the defect's structures and on the perfect cell, with the atoms held. Those are the states that were stable in r²SCAN or might become so, and the hybrid hasn't tested any other charge. The valence-band top is the perfect cell's highest level, moved by r²SCAN's step from its k-point to the true top, and the gap of 7.9 eV is HSE06's by our DFT code.", "As the Fermi level rises through the gap, the defect's charge goes from +1 to −1. (+1/−1) lies 5.70 eV above the valence-band top and 2.22 eV below the conduction-band bottom. It takes more than one electron at once (negative U), and there the charge 0 lies 0.98 eV higher.", "Counting from the valence-band top, the study from r²SCAN+rVV10's energies, in the same gap, has (+1/−1) at 5.51 eV.", "At a charge of +1, it has 5 O at 2.23 to 2.53 Å and 1 H at 2.59 Å, where Li had 4 O at 1.91 to 1.96 Å, and lies 1.1 Å off the site, and one H atom has moved 1.7 Å away from the defect's site. At a charge of −1, it has 1 H at 2.25 Å, 4 O at 2.32 to 2.72 Å and 1 P at 2.72 Å, where Li had 4 O at 1.91 to 1.96 Å, and lies 1.2 Å off the site, and 2 H atoms have moved 1.8 to 2.2 Å off their sites.", "HSE06 often makes so wide a gap too narrow, by a few tenths of an eV or, in the widest, by over 2 eV, so levels may lie further from one edge or both than is given, and one just inside the true gap may be missed."], "on_the_method": {"known_error": "Twenty donors' levels were 0.13 eV from measured ones on average, but the eight deeper than 0.1 eV were 0.3 off and the worst 1.2."}}, "run_times": {"this_property": ["Our DFT code, r²SCAN single point, 2 runs (80 atoms): 9 s (16 k-points) and 26 s (60 k-points) on 16 vCPUs (AMD EPYC).", "Our DFT code, r²SCAN single point with band energies, 3 runs (80 atoms): from 11 s (16 k-points, bands at 5 k-points) to 33 s (16 k-points, bands at 44 k-points) on 16 vCPUs (AMD EPYC), summing to 57 s.", "Our DFT code, HSE06 single point with band energies (80 atoms, 8 k-points, bands at 2 k-points): 3.5 min on 32 vCPUs (AMD EPYC).", "Our DFT code, r²SCAN DFPT Γ-point phonons, permittivity and Born charges with their ground state (80 atoms, 16 k-points, further k-points of its own for the field's response): 4.7 min on 16 vCPUs (AMD EPYC).", "pydefect, finite-size charge corrections, 18 runs: 2 to 4 s each on 4 vCPUs, summing to 61 s.", "Its runs, timed or not, include those on the perfect crystal, and the semilocal search for the defect's structures."]}}